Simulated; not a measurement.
{"formula": "Sr2CoRhO6", "space_group": "C2/m", "property": "lattice thermal conductivity", "of": {"temperature_K": 600}, "method": {"name": "the phonons' Boltzmann equation with three-phonon, four-phonon and isotope scattering but none by electrons or spins, and wave-like tunnelling between branches, on forces from r²SCAN+U", "program": "The DFT code, phono3py 4.13 and FourPhonon 1.3, with our own scripts for the force constants", "known_error": "In our tests near 300 K, some in PBEsol, crystals that were too anharmonic for this method or had imaginary modes came out at 0.3 to 4 times the measured value."}, "notes": ["Co and Rh are ordered here on sites with like surroundings, over which a real sample may mix them at random. The conductivity is the ordered model's. Scattering by disorder is left out, so the disordered alloy's may be several times lower, above all where it mixes unlike masses.", "The forces are those of the ferromagnetic state that was calculated, at 0 K. Heat that the spins carry is left out, and so is their scattering of phonons. That scattering would lower the lattice's part, above all where the spins are disordered. In r²SCAN+U the crystal has no gap, or one of under 0.1 eV. Heat that electrons carry, which is most of a good metal's, is left out, and so is their scattering of phonons. In our test, InAs, InSb and black phosphorus, whose calculated gaps are under 0.1 eV, came within 13% of their measured conductivities. Cu, TiC and θ-TaN came within 15% of the lattice's part in published calculations that have that scattering, but W was 4 times as high. Al was about 2 to 3.5 times as high as published even without it. TiN, HfN, TaC and NbC, which were checked for their high values, were 4 to 9 times as high as published lattice parts.", "An element's sites are numbered in the order in which the structure lists them.", "The supercells' electrons are smeared by 0.2 eV, which weakens any anomaly that comes from the Fermi surface.", "Wavevectors q are in the reciprocal axes of the conventional cell.", "The remaining notes are on the crystal's structure and ground state.", "r²SCAN+U can choose the wrong magnetic order, or give one to a crystal that really has none."], "caution": "Some of these results are doubtful; see the notes after them.", "structure": {"cell": {"a": 7.637, "b": 7.976, "c": 5.455, "beta": 134.11}, "sites": [["Sr", "4g", 0, 0.249, 0], ["Co", "2c", 0, 0, 0.5], ["Rh", "2d", 0, 0.5, 0.5], ["O", "4h", 0, 0.256, 0.5], ["O", "4i", 0.2112, 0, 0.4324], ["O", "4i", 0.2894, 0, 0.0105]], "relaxed_in": "r²SCAN+U (U = 2.3 eV on Co)", "starting_structure": "a calculated one from the Alexandria database"}, "values": {"conductivity_W_per_m_K": null}, "ground_state": {"method": "r²SCAN+U", "program": "dft", "energy_above_hull_meV_per_atom": 0, "magnetic_order": "ferromagnetic", "kind_of_order_is_decided_in_this_method": false}, "notes_on_the_results": {"notes": ["The conductivity isn't settled, since at 600 K the calculated widths of its phonons are on average 8.3% of their frequencies, and we trust this perturbation theory only up to 8%. The fitted force constants give no imaginary phonon.", "The solution itself came to 1.86 W/(m K), as a mean over directions. That and the figures below may be far off, and count as no values. In our tests, crystals that were too anharmonic mostly came out at 0.4 to 0.9 times their measured conductivities, but CuI at 4 times. The force constants were fitted to the forces in 142 randomly displaced supercells, without the long-range forces of Born charges, which need a gap.", "By direction, the solution came to 2.00 W/(m K) along a, 2.02 along b and 1.73 along c, and its principal values are 1.54, 2.01 and 2.02. The lowest lies 5° from the normal to a and b.", "The heat capacity is 3.29 MJ/(m³ K). In displacements as large as classical thermal motion's, the cubic forces are 24% of the harmonic ones. The strongest bonds set that figure, which says little of a loosely held atom. Over all the modes, most of which carry little heat, the phonons' widths are on average 8.3% of their frequencies. Four-phonon collisions make 22% of the scattering of those that carry the heat.", "Half of the heat is carried by phonons below 91 cm⁻¹, and nine tenths below 360, in a spectrum that reaches 698. Half is carried by free paths of over 1.7 nm, in modes that hold 3.7% of the heat capacity. Half is carried by phonons that are faster than 2.7 km/s, and half by those that live longer than 0.82 ps. These medians follow whichever modes still carry the heat, so more scattering can raise them.", "By frequency, in steps of 100 cm⁻¹ from zero, the shares of the heat are 53, 24, 8, 7, 2 and 5%, with 1% above 600. By branch, counted from the lowest at each wavevector, the first 6 carry 17, 25, 11, 3, 2 and 1%, and the other 24 together 41%.", "These are the 8 modes with the largest shares of the heat on this mesh of 882 wavevectors, each with its number of equivalent wavevectors, its frequency, speed and lifetime, and their joint share: branch 3 at q = (0, 1/7, 0), ×2, 39 cm⁻¹, 6.2 km/s, 6.5 ps, 2.2%; branch 3 at q = (1/7, 0, 0), ×2, 57 cm⁻¹, 6.2 km/s, 2.6 ps, 1.4%; branch 2 at q = (1/7, 0, −1/9), ×2, 26 cm⁻¹, 3.7 km/s, 8.8 ps, 1.4%; branch 3 at q = (1/7, 0, −1/9), ×2, 47 cm⁻¹, 6.5 km/s, 2.9 ps, 1.4%; branch 2 at q = (0, 1/7, 0), ×2, 21 cm⁻¹, 3.5 km/s, 12 ps, 1.4%; branch 3 at q = (0, 0, 1/9), ×2, 58 cm⁻¹, 5.7 km/s, 3.1 ps, 1.3%; branch 2 at q = (1/7, 1/7, 0), ×4, 38 cm⁻¹, 3.5 km/s, 5.0 ps, 1.3%; branch 2 at q = (0, 1/7, 1/9), ×4, 41 cm⁻¹, 3.7 km/s, 4.5 ps, 1.2%. The modes nearest Γ also stand for the longer waves that the mesh misses, so their shares, and those of the lowest frequencies, depend on the mesh. The four-phonon rates are sampled at random, so the lifetime and share of a mode that is scattered mostly that way can be far off.", "It would be 22% higher without four-phonon scattering, the same with one isotope of each element, and 1% lower by relaxation times, which treat every collision as resisting the flow. Tunnelling between modes gives 32% of it, or 0.60 W/(m K), which is left out of the shares of the heat above. Our own correction for the longest sound waves, which phono3py's mesh samples poorly, gives 6% of the conductivity. In grains of 100 nm, whose walls scatter every phonon, it is 1.77 W/(m K), or 95% as much. That includes 0.60 W/(m K) of tunnelling, which was calculated again with the walls' scattering added to the modes' widths. Of the heat in those grains, tunnelling aside, half is carried below 100 cm⁻¹ and nine tenths below 367, and the lowest three branches carry 50%. With tunnelling, the conductivity within such a grain is 1.93 W/(m K) along a, 1.91 along b and 1.67 along c. Tunnelling isn't calculated again for the mean values without four-phonon scattering and with one isotope of each element, but is held at 0.60 W/(m K).", "By the fitted force constants, the lowest optical mode at Γ is 62 cm⁻¹, with 98% of its kinetic energy on O (54% on O1 and 36% on O2); and the lowest mode of the waves that double the cell, at q = (0, 0, 1/2), is 43 cm⁻¹, with 72% of its kinetic energy on O (37% on O2 and 34% on O1) and 28% on Sr. A mode can be low because its atoms are heavy, so these shares needn't show which atom is held most loosely.", "At 600 K its phonons are strongly damped. Heat then also shifts their frequencies, which is left out, and can change the value by a third or more.", "A separate calculation of its harmonic spectrum, by frozen waves, found no imaginary mode at its own wavevectors.", "The remaining notes are on the crystal's structure and ground state.", "The crystal's relaxation began in space group P-1 with 10 atoms in the primitive cell, and ended within 0.03 Å of the higher symmetry of space group C2/m.", "The crystal comes out as a metal with its U, which suits insulators: a U favours moments, and an order of charges or orbitals that would open a gap can be missed.", "The ground state leaves out spin–orbit coupling, which is strong on Rh, and can change or remove the moments, and with them the order and any gap."]}, "run_times": {"this_property": ["Drawing of randomly displaced supercells: 2 s on 4 vCPUs (AMD EPYC).", "r²SCAN+U single point, 146 runs (spin-polarised): from 30 s (30 atoms, 50 k-points) to 5.2 min (40 atoms, 50 k-points) on 16 vCPUs, summing to 3.0 h.", "phono3py and FourPhonon, phonon Boltzmann transport with three-phonon scattering and randomly sampled four-phonon processes, after a fit of force constants to given forces (10 atoms, 882 three-phonon q-points): 4.3 min on 16 vCPUs (Intel Xeon).", "Together these used 49 vCPU-hours."]}}